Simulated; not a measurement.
{"formula": "La2AgGaTe5", "space_group": "Cmc2_1", "property": "effective masses", "method": {"name": "r²SCAN+rVV10 without spin–orbit coupling or phonons, as the bare bands' conductivity masses, averaged over each edge's carriers at 300 K", "program": "The DFT code and BoltzTraP2 26.3.1", "known_error": "In our tests against HSE06 with spin–orbit coupling, r²SCAN's mean masses were 8% off for the electrons of 12 semiconductors and 13% off for the holes of nine, which were mostly too light."}, "notes": ["A carrier's mass is the harmonic mean over directions.", "The distance to the next band is the least at one k-point, among the states within 0.1 eV of the edge.", "Spin–orbit coupling on its heavy atoms can change the masses markedly.", "Coordinates of k are in the reciprocal axes of the conventional cell.", "The remaining notes are on the crystal's structure and ground state.", "r²SCAN+rVV10 puts Cu's and Ag's filled d levels too high, so such a compound's gap is typically 0.6 to 1.1 eV too narrow, and can close."], "caution": "Some of these results are doubtful; see the notes after them.", "values": {"electron_mass_mₑ": 0.43, "electron_masses_by_direction_mₑ": {"along a": 0.18, "along c": 1.1, "along b": 2.3}, "electron_density_of_states_mass_mₑ": 0.66, "effective_density_of_conduction_states_at_300_K_per_cm3": 1.3e+19, "conduction_bottom_at": "zone-boundary point k = (0, 1, 0)", "distance_to_the_next_conduction_band_eV": 0.2, "hole_mass_mₑ": 0.96, "hole_masses_by_direction_mₑ": {"along c": 0.74, "along a": 0.82, "along b": 1.8}, "hole_density_of_states_mass_mₑ": 1.5, "effective_density_of_valence_states_at_300_K_per_cm3": 4.6e+19, "valence_top_at": "near k = (0.17, 1, 0)", "distance_to_the_next_valence_band_eV": 0.03}, "structure": {"cell": {"a": 4.332, "b": 19.731, "c": 12.774}, "sites": [["Ag", "4a", 0, 0.2228, 0], ["La", "4a", 0, 0.1185, 0.3383], ["La", "4a", 0, 0.1283, 0.7224], ["Ga", "4a", 0, 0.4282, 0.5674], ["Te", "4a", 0, 0.0415, 0.9557], ["Te", "4a", 0, 0.2879, 0.3511], ["Te", "4a", 0, 0.3132, 0.6675], ["Te", "4a", 0, 0.3638, 0.0272], ["Te", "4a", 0, 0.4982, 0.7433]], "relaxed_in": "r²SCAN+rVV10", "starting_structure": "a calculated one from the Alexandria database"}, "ground_state": {"method": "r²SCAN+rVV10", "program": "dft", "energy_above_hull_meV_per_atom": 45, "magnetic_order": "none"}, "notes_on_the_results": {"notes": ["With spin–orbit coupling the valence top is at Γ, so the holes' masses may differ from these."]}, "run_times": {"this_property": ["r²SCAN+rVV10 single point with band energies, 7 runs (18 atoms, 80 k-points): from 18 s (bands at 1 k-point) to 2.8 min (bands at 320 k-points) on 16 vCPUs (AMD EPYC), summing to 12 min.", "BoltzTraP2, band interpolation and Boltzmann transport (18 atoms, 7 bands, 647 irreducible k-points): 15 s on 4 vCPUs (AMD EPYC).", "Together these used 3.2 vCPU-hours."]}}